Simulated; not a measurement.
{"defect": "Sn in place of Ga", "passivant": "H", "place": "2.2 Å into the amorphous InGa₃Zn₂O₈ from interface 1, amorphous InGa₃Zn₂O₈ under amorphous Al₂O₃", "stack": "amorphous Al₂O₃ on amorphous InGa₃Zn₂O₈", "series": ["H beside an impurity on one Ga site of amorphous InGa₃Zn₂O₈ (at Ga3) in a stack of amorphous Al₂O₃ on amorphous InGa₃Zn₂O₈, by the impurity", "H beside Sn on the Ga site of amorphous InGa₃Zn₂O₈ in a stack of amorphous Al₂O₃ on amorphous InGa₃Zn₂O₈, by its depth at interface 1, amorphous InGa₃Zn₂O₈ under amorphous Al₂O₃"], "model": "The clean cell has 270 atoms and is 11.0 × 11.0 Å in the plane. It repeats 14 Å of amorphous InGa₃Zn₂O₈ and 11 Å of amorphous Al₂O₃, with no vacuum. The periodic stack has 14 Å of amorphous InGa₃Zn₂O₈ and 11 Å of amorphous Al₂O₃, with two abrupt interfaces and no hydrogen. Both glasses were melted and quenched together, with walls to keep their cations from mixing, on the learned potential NEP89, and then annealed on the learned potential PET-MAD, while a restraint kept the layers from polarising along the normal. This one was chosen from 8 that r²SCAN relaxed, by their energies, gaps, built-in fields and odd coordinations. It was quenched as InGaZnO₄, and Ga then replaced half of the In, evenly in depth and on the sites with fewer neighbours. r²SCAN aged it by keeping whichever of 1022 local disturbances lowered it, and relaxed its atoms and its period at a fixed area. The glass rearranged on that replacement, with atoms moving by up to 2.2 Å, so a site may have other neighbours than in the InGaZnO₄ stack. It is one model of many possible local structures.", "method": "Plane-wave PAW DFT in our DFT code, with waves that fade out about a cutoff of 510 eV and end at 561, the one k-point (¼, ¼, ¼) and 0.01 eV of Gaussian smearing. The meta-GGA r²SCAN and the screened hybrid HSE06 each relaxed all the atoms, at a fixed lattice. The learned potential PET-MAD, which knows no charge, relaxed 40 starts of the bare defect and 126 with the passivant, and proposed their forms. Rough neutral single points, and then the relaxed states' orbitals, suggested which charges could be stable with the Fermi level between about 0.0 and 3.1 eV on HSE06's scale below. No charge past ±4 was tried, nor past ±2 in a cell that differs from the clean one only by an O atom or an added H. r²SCAN relaxed the likeliest forms, and any that were built by rule, with the charge +1 or 0 when bare and +2, +1 or 0 with the passivant. In each charge that the bare defect or the passivated one held, it also relaxed any new form among the lowest two that another learned potential found from those forms and 32 or more distortions. For the bare and the passivated defect that search had two rounds, whose starts and forms are counted together, repeats included. The second had more and other distortions, and handed up to twice as many forms to r²SCAN. HSE06 relaxed the lowest of them, and further starts. Each charge's lowest state was then solved again with a free spin and a search for lower electronic states. A charge counts only if it stays at the defect, and its periodic images are removed by this study's own solution of Komsa and Pasquarello's model for layered dielectrics. The single points are only of the charges that HSE06 holds. So small a cell can't show a shallow level. A layer's band edges are calculated apart, in the same functional on a k-mesh, and lined up by the potential at its inner atoms. They are the bulk material's, and lack a thin layer's confinement, though a monolayer's are those of the lone sheet. A crystal's have r²SCAN's shift from spin–orbit coupling, which nothing else has, and a glass's lie in the tails of its bands. No energy has vibrations or temperature.", "known_errors": "Against 10 measured activation energies of H₂'s reaction with dangling bonds and of the H's loss, with zero-point terms, HSE06 was 0.35 eV off on average (16% of their size). That missed our marks, but beat predicting no change between like cases. The others' mean misses were: HISS 0.36 eV (17%), r²SCAN 0.39 eV (18%). At the Si and Ge of a channel, its barriers counted from H₂ in the gas were on average 0.33 eV too low (21%), and its energies to free an H atom 0.48 eV too high (18%). Some of the measured barriers count from H₂ dissolved in the oxide, which could move that first error by 0.1 eV (6%) either way. Those are all in Si, SiGe, SiC or SiO₂, and no other material's, passivant's or step's energy was checked. r²SCAN's anharmonic X–H stretches were on average 2.6% from 12 measured ones, some of them on free surfaces. That failed our check, as it did no better between like cases than predicting no change. Against 10 measured levels of dangling bonds at Si and SiC under SiO₂, HSE06 was 0.58 eV off on average (28% of the gap). That failed our check, as it did no better between like cases than predicting no change. On Si its +1/0 levels were on average 0.31 eV too low (28%), and its 0/−1 levels 0.13 eV too high (12%). On SiC those of a C adatom over a second-layer C, which may not be the measured centre, were 2.01 eV too high (62%). Against 46 measured levels of main-group defects in bulk crystals, placed in the middle of such stacks' channels, HSE06 gave a value for 43, and was 0.13 eV off on average (7% of the gap). That missed our marks, but beat predicting no change between like cases. Against 24 measured levels of transition metals placed likewise, HSE06 was 0.18 eV off on average (13% of the gap). That passed our check. Against 9 measured levels in insulators, which are less surely assigned, HSE06 gave a value for 7, and was 0.54 eV off on average (8% of the insulator's calculated gap), mostly too low. That missed our marks, but beat predicting no change between like cases. Against 36 measured valence offsets at insulators, HSE06 was 0.73 eV off on average (36% of their size), mostly too low. That missed our marks, but beat predicting no change between like cases. HSE06's isotropic hyperfine couplings were a median of 22% from 9 measured ones. That missed our marks, but beat predicting no change between like cases. A 4×4 k-mesh moved r²SCAN's formation energies of seven defects by up to 0.03 eV (about 1%) in a stack on Si that is 12 Å wide, and a Si vacancy's by 0.18 eV (about 5%) in one of 11 Å. The search for forms had one round unless the method says two, and it can miss a lower one, above all in a glass. After one round, a harder search put some charge over 0.1 eV lower in r²SCAN in 18 of 70 random defects, by 0.55 eV on average (19% of those formation energies) and up to 1.3. After two, a third round did so in 8 of 50 others, by 0.47 eV on average (23% of those formation energies) and up to 1.0. A state with fewer than two unpaired electrons had our DFT code's light search for lower electronic states, and its standard one lowered none of 180 such states. In 139 defects, VASP's r²SCAN levels on the same structures differed by 0.02 eV on average (0.8% of the first layer's HSE06 gap). In 73 cases drawn at random, a wider search from another seed found a passivated form over 0.1 eV lower in r²SCAN for 21, by up to 3.44 eV (74% of its binding energy). In 69 cases, VASP's r²SCAN binding energy on the same structures differed by 0.03 eV on average (0.5%).", "notes": ["The lone interstitial: In HSE06's charge +1 it brings the new bond O224–H271.", "In HSE06 the valence band of amorphous Al₂O₃ reaches into the gap of amorphous InGa₃Zn₂O₈, to 0.25 eV, so a level or a Fermi level under that lies in that band.", "Bare: None of the other charges that were tried gave HSE06 a deep level in that range. This cell can't show a shallow level.", "With the passivant: None of the other charges that were tried gave HSE06 a deep level in that range. This cell can't show a shallow level."], "conventions": "Edges, levels and orbitals count from each functional's own valence edge of amorphous InGa₃Zn₂O₈, where that layer comes nearest to the bare defect, though a lone interstitial inside that layer counts from the edge at its own place. A built-in field makes that edge vary with depth, which moves any energy that changes the charge. A binding energy is what it takes to remove the passivant, and a reaction energy is negative where passivation gives energy off. An energy at an edge or at mid-gap has the Fermi level there in amorphous InGa₃Zn₂O₈, and each defect in its lowest held charge. Atoms keep their numbers in the clean stack, added ones follow those, and z runs across the layers. Each near atom is at its periodic image nearest the defect, so a bond may cross the cell's edge. An IAO charge is an atom's charge in our DFT code's intrinsic atomic orbitals.", "band_edges_eV": {"HSE06": {"amorphous InGa₃Zn₂O₈": {"valence": 0.0, "conduction": 2.86}, "amorphous Al₂O₃": {"valence": 0.25, "conduction": 5.69}}, "HISS": {"amorphous InGa₃Zn₂O₈": {"valence": 0.0, "conduction": 3.81}, "amorphous Al₂O₃": {"valence": 0.19, "conduction": 6.69}}, "TASK": {"amorphous InGa₃Zn₂O₈": {"valence": 0.0, "conduction": 2.71}, "amorphous Al₂O₃": {"valence": 0.14, "conduction": 6.26}}, "r²SCAN": {"amorphous InGa₃Zn₂O₈": {"valence": 0.0, "conduction": 1.71}, "amorphous Al₂O₃": {"valence": 0.18, "conduction": 4.55}}}, "binding_energy_eV": {"against a free H atom": {"at the valence edge": {"HSE06": 5.34, "HISS": 5.95, "r²SCAN": 4.44}, "at mid-gap": {"HSE06": 3.91, "HISS": 4.04, "r²SCAN": 3.58}, "at the conduction edge": {"HSE06": 2.48, "HISS": 2.14, "r²SCAN": 2.73}}, "against interstitial H, as found at one place 5.5 Å into the amorphous InGa₃Zn₂O₈": {"at the valence edge, where HSE06 gives that the charge +1": {"HSE06": -0.3}, "at mid-gap, where HSE06 gives that the charge +1": {"HSE06": -0.3}, "at the conduction edge, where HSE06 gives that the charge +1": {"HSE06": -0.3}}}, "reaction_energy_at_mid-gap_eV": {"exchanging atoms with H₂ molecules": {"HSE06": -1.64, "HISS": -1.78, "r²SCAN": -1.25}}, "effect on the gap of amorphous InGa₃Zn₂O₈": {"bare, it has the charge +1 across the gap, as a fixed charge or an ionised donor; with the passivant, it has the charge +2 across the gap, as a fixed charge or an ionised donor": ["HSE06", "HISS", "r²SCAN"]}, "lowest_held_charges_as_the_Fermi_level_rises_through_that_gap": {"bare": {"HSE06": ["+1"], "HISS": ["+1"], "TASK": ["+1"], "r²SCAN": ["+1"]}, "passivated": {"HSE06": ["+2"], "HISS": ["+2"], "r²SCAN": ["+2"]}}, "charge_transition_levels_eV": {"bare": "No deep level was found.", "passivated": "No deep level was found."}, "agreement_of_the_functionals": {"spread_of_the_binding_energy_at_mid-gap": "0.46 eV, or 12% of HSE06's binding energy", "all_give_the_reaction_with_the_elements_one_sign": true, "all_give_one_effect_on_the_gap": true}, "bare_at_mid-gap_in_HSE06": [{"charge": "+1", "net_spin_moment_mu_B": 0, "atoms": [{"atom": "Sn271", "bonds_angstrom": {"O266": 1.976, "O138": 1.983, "O268": 2.014, "O246": 2.026, "O103": 2.114}, "iao_charge": 1.78}, {"atom": "Zn41", "bonds_angstrom": {"O248": 1.934, "O258": 1.981, "O132": 2.016}, "bond_angles_degrees": [99.4, 104.4, 105.6], "iao_charge": 1.53, "iao_charge_in_the_clean_stack": 1.53}, {"atom": "O103", "bonds_angstrom": {"Ga12": 1.934, "Sn271": 2.114, "In40": 2.212}, "bond_angles_degrees": [91.1, 112.1, 114.9], "iao_charge": -0.87, "iao_charge_in_the_clean_stack": -0.92}], "new_bonds_angstrom": {"O103–Sn271": 2.11, "O138–Sn271": 1.98, "O246–Sn271": 2.03, "O266–Sn271": 1.98, "O268–Sn271": 2.01}, "broken_bonds_angstrom": {"Zn41–O103": 2.54}, "largest_move_of_a_host_atom_angstrom": {"beyond": 0.16}, "included_correction_for_periodic_images_eV": 0.06}], "passivated_in_HSE06": [{"charge": "+2", "net_spin_moment_mu_B": 0, "atoms": [{"atom": "Sn271", "bonds_angstrom": {"O138": 1.982, "O266": 1.987, "O268": 2.015, "O246": 2.016, "O103": 2.118}, "iao_charge": 1.77}, {"atom": "H272", "bonds_angstrom": {"O104": 0.986}, "iao_charge": 0.37}, {"atom": "Zn41", "bonds_angstrom": {"O248": 1.932, "O258": 1.982, "O132": 2.05}, "bond_angles_degrees": [99.3, 104.2, 105.3], "iao_charge": 1.53, "iao_charge_in_the_clean_stack": 1.53}, {"atom": "O103", "bonds_angstrom": {"Ga12": 1.939, "Sn271": 2.118, "In40": 2.223}, "bond_angles_degrees": [91.1, 111.3, 114.7], "iao_charge": -0.87, "iao_charge_in_the_clean_stack": -0.92}, {"atom": "Zn46", "bonds_angstrom": {"O65": 1.934, "O114": 1.986, "O92": 2.008}, "bond_angles_degrees": [107.9, 119.0, 133.0], "iao_charge": 1.55, "iao_charge_in_the_clean_stack": 1.54}, {"atom": "O77", "bonds_angstrom": {"Ga15": 1.827, "Ga28": 1.953, "In22": 2.149}, "bond_angles_degrees": [113.7, 115.6, 117.3], "iao_charge": -0.83, "iao_charge_in_the_clean_stack": -0.87}], "new_bonds_angstrom": {"O103–Sn271": 2.12, "O104–H272": 0.99, "O138–Sn271": 1.98, "O246–Sn271": 2.02, "O266–Sn271": 1.99, "O268–Sn271": 2.01}, "broken_bonds_angstrom": {"Zn41–O103": 2.5, "Zn46–O77": 2.55}, "largest_move_of_a_host_atom_angstrom": {"within 5 Å": 0.35, "beyond": 0.32}, "included_correction_for_periodic_images_eV": 0.24, "near_atoms_angstrom": {"Sn271": [-0.22, -1.54, 0.53], "H272": [0.22, 1.54, -0.53], "O138": [1.55, -0.9, 1.15], "O266": [0.43, -1.72, -1.34], "O268": [-0.98, -0.38, 1.99], "O74": [-1.33, 1.85, 0.25], "O104": [0.81, 1.7, -1.3], "O103": [-2.11, -1.05, -0.28], "Ga12": [-2.28, 0.47, 0.92], "In38": [1.81, -0.23, -2.49], "Ga10": [-0.6, 1.82, -2.66], "Zn41": [-1.45, -1.27, -2.69], "O132": [-0.13, 0.1, -3.44], "O81": [-2.34, 1.43, -2.15], "O246": [-0.88, -3.41, 0.9], "Zn44": [-0.75, 3.26, 1.48], "Zn53": [-2.43, 3.06, -0.83], "Zn43": [1.91, 3.53, -0.53], "O193": [0.87, 4.15, 0.95], "In40": [-3.7, -2.55, 0.08], "O129": [-1.3, 3.71, -2.39], "O258": [-0.71, -2.91, -3.53], "Zn47": [-0.31, -3.85, 2.68], "O248": [-3.1, -0.91, -3.63], "In22": [2.91, 2.05, -7.75], "O65": [1.85, 3.38, -9.0], "Ga15": [-5.07, 3.42, -8.08], "O77": [4.61, 2.54, -8.98], "Zn46": [2.85, 3.3, -10.66], "Ga28": [5.15, 1.16, -10.25], "O114": [3.42, 1.42, -10.95], "O92": [3.16, 5.0, -11.68]}}], "hydrogen's_vibrations_in_r²SCAN": {"charge": "+2", "stretches_with_only_that_bond's_atoms_moving_per_cm": [{"bond": "O104–H272", "length_angstrom": 0.99, "with_H": {"harmonic": 3266, "anharmonic_fundamental": 2973}, "with_D": {"harmonic": 2378, "anharmonic_fundamental": 2224}}], "harmonic_modes_of_its_H_with_all_other_atoms_held_per_cm": [805, 1043, 3180], "their_zero_point_energy_eV": {"H": 0.312, "D": 0.221}}, "higher_forms_with_the_passivant": {"charge +2": {"r²SCAN": [{"eV_higher": 0.22, "net_spin_moment_mu_B": 0, "new_bonds_angstrom": {"Ga34–O135": 2.22, "O74–H272": 1.02, "O103–Sn271": 2.16, "O138–Sn271": 1.98, "O246–Sn271": 2.03, "O266–Sn271": 1.98, "O268–Sn271": 2.02}, "broken_bonds_angstrom": {"Zn41–O103": 2.49}}, {"eV_higher": 0.34, "net_spin_moment_mu_B": 0, "new_bonds_angstrom": {"Ga14–O115": 2.04, "O103–Sn271": 2.09, "O138–Sn271": 2.02, "O138–H272": 0.99, "O246–Sn271": 2.02, "O266–Sn271": 1.97, "O268–Sn271": 2.0}, "broken_bonds_angstrom": {"Ga14–O138": 3.37, "Zn41–O103": 2.73}}, {"eV_higher": 0.39, "net_spin_moment_mu_B": 0, "new_bonds_angstrom": {"Zn59–O90": 2.09, "O103–Sn271": 2.1, "O138–Sn271": 2.11, "O138–H272": 0.99, "O246–Sn271": 2.03, "O266–Sn271": 1.96, "O268–Sn271": 1.99}, "broken_bonds_angstrom": {"Zn41–O103": 2.62, "Zn59–O138": 2.7}}, {"eV_higher": 0.99, "net_spin_moment_mu_B": 0, "new_bonds_angstrom": {"O103–Sn271": 2.07, "O138–Sn271": 1.98, "Al150–O236": 2.24, "O246–Sn271": 2.02, "O266–Sn271": 1.96, "O268–Sn271": 2.21, "O268–H272": 0.97}, "broken_bonds_angstrom": {"Zn41–O103": 2.87}}, {"eV_higher": 1.03, "net_spin_moment_mu_B": 0, "new_bonds_angstrom": {"Ga34–O135": 2.19, "O103–Sn271": 2.11, "O138–Sn271": 1.99, "O246–Sn271": 2.02, "O266–Sn271": 2.06, "O266–H272": 0.98, "O268–Sn271": 1.99}, "broken_bonds_angstrom": {"In38–O266": 2.64}}, {"eV_higher": 1.55, "net_spin_moment_mu_B": 0, "new_bonds_angstrom": {"O103–Sn271": 2.12, "O138–Sn271": 1.97, "O246–Sn271": 2.22, "O246–H272": 1.01, "O266–Sn271": 1.95, "O268–Sn271": 2.0}, "broken_bonds_angstrom": {"Zn41–O103": 2.48}}]}}, "charges_tried_and_not_held_with_the_passivant": {"HSE06": {"+1": "an electron lay in the stack's own empty states, wholly or in part"}, "r²SCAN": {"+1": "an electron lay in the stack's own empty states, wholly or in part"}}, "run_times": ["r²SCAN relaxation in our DFT code, 58 runs (270 to 271 atoms): 84 to 1,581 s each on 16 vCPUs (AMD EPYC, Intel Xeon).", "search of the defect's forms with the learned potential PET-MAD, 6 runs (270 to 271 atoms): 199 to 674 s each on 16 vCPUs (AMD EPYC).", "r²SCAN single point with a search for lower states in our DFT code, 7 runs (270 to 271 atoms): 123 to 237 s each on 16 vCPUs (AMD EPYC).", "r²SCAN rough single points on the proposed forms in our DFT code, 16 runs (270 to 271 atoms): 29 to 218 s each on 16 vCPUs (AMD EPYC, Intel Xeon).", "relaxations with a learned potential, and not DFT, 11 runs (270 to 271 atoms): 8 to 20 s each on one shared H100.", "HSE06 relaxation in our DFT code, 5 runs (270 to 271 atoms): 22 to 31 s each on one H200.", "HSE06 single point with a search for lower states in our DFT code (270 atoms): 588 s on 32 vCPUs (AMD EPYC).", "HSE06 relaxation in our DFT code, 4 runs (270 to 271 atoms): 19 to 37 s each on one H100.", "HSE06 single point with a search for lower states in our DFT code, 3 runs (270 to 271 atoms): 34 to 40 s each on one H200.", "HISS single point with a search for lower states in our DFT code (270 atoms): 74 s on one H100.", "HISS single point with a search for lower states in our DFT code (270 atoms): 559 s on 32 vCPUs (AMD EPYC).", "TASK single point with a search for lower states in our DFT code, 2 runs (270 atoms): 145 to 208 s each on 16 vCPUs (AMD EPYC).", "HSE06 single point with a search for lower states in our DFT code, 2 runs (271 atoms): 37 to 41 s each on one H100.", "HISS single point with a search for lower states in our DFT code (271 atoms): 66 s on one H200.", "r²SCAN displacements of hydrogen in our DFT code (271 atoms): 557 s on 16 vCPUs (AMD EPYC).", "HSE06 relaxation in our DFT code, 2 runs (271 atoms): 407 to 408 s each on 16 vCPUs (AMD EPYC).", "HSE06 relaxation in our DFT code (271 atoms): 418 s on 32 vCPUs (AMD EPYC)."]}